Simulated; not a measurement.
{"formula": "NbPd4Pt", "space_group": "Cmmm", "property": "relaxed structure and formation energy", "method": {"name": "r²SCAN", "program": "dft", "known_error": "On alloys and other crystals with few anions or none in our tests, it missed measured formation enthalpies by 0.05 eV per atom and volumes by 1.5% on average. Its competing phases and elements may have used any of our builds. Put on one zero, their energies agreed within 0.13 meV per atom in nine of ten, but about one magnetic run in fifty ended in another state."}, "notes": ["A learned potential took the relaxation's first steps, and DFT finished it. No distortion of lower symmetry was looked for, except any that an order of spins or orbitals brings, so the crystal may be unstable against one.", "The values with spin–orbit coupling rest on a further run, with no atom moved. All the others leave it out.", "The hull is built from a list of measured and predicted phases of these elements, in the same method. Most of those were relaxed by a learned potential and then loosely by DFT, which in a few left the potential's cell as it was.", "In our tests the cohesive energies of 22 transition metals missed by 0.4 eV per atom on average, and a compound carries its elements' errors in proportion.", "The states at the Fermi level are averaged over about 0.1 eV.", "A label such as Pd1 counts that element's sites, in the structure's order.", "The formation energy is relative to bcc Nb, fcc Pd (ferromagnetic in r²SCAN, unlike the real metal; the moments lower that metal by about 10 meV per Pd atom) and fcc Pt.", "Our list of phases has no other structure of this formula, so none was compared."], "structure": {"cell": {"a": 3.94, "b": 11.722, "c": 3.973}, "sites": [["Nb", "2a", 0, 0, 0], ["Pd", "4i", 0, 0.3392, 0], ["Pd", "4j", 0, 0.1649, 0.5], ["Pt", "2c", 0.5, 0, 0.5]], "relaxed_in": "r²SCAN", "before_relaxation": {"source": "a guess, made by putting other elements into another crystal's structure, and relaxing or resizing it with learned potentials", "space_group": "Cmmm", "cell": {"a": 3.944, "b": 11.755, "c": 3.982}, "sites": [["Nb", "2a", 0, 0, 0], ["Pd", "4i", 0, 0.3398, 0], ["Pd", "4j", 0, 0.1639, 0.5], ["Pt", "2c", 0.5, 0, 0.5]]}}, "values": {"formation_energy_eV_per_atom": -0.412, "energy_above_hull_meV_per_atom": 24, "cohesive_energy_eV_per_atom": 5.16, "band_gap_eV": 0.0, "states_at_fermi_level_per_eV_per_atom": 0.68, "unenhanced_sommerfeld_coefficient_mJ_per_K2_per_mol_of_atoms": 1.59, "density_g_per_cm3": 12.92, "volume_Å3_per_atom": 15.29, "magnetic_order": "none", "formation_energy_with_spin_orbit_eV_per_atom": -0.408, "band_gap_with_spin_orbit_eV": 0.0, "states_at_fermi_level_with_spin_orbit_per_eV_per_atom": 0.67, "dimensions_of_bonding": 3, "is_polar": false, "nearest_neighbours_Å": {"Nb–Pd": 2.73, "Pd–Pt": 2.74}, "neighbours": {"Nb": "8 Pd (4 at 2.73 and 4 at 2.77 Å) and 4 Pt at 2.80 Å [cuboctahedron]", "Pd1": "2 Nb at 2.73 Å, 2 Pt at 2.74 Å and 8 Pd (4 at 2.80, 2 at 2.85 and 2 at 2.87 Å) [cuboctahedron]", "Pd2": "2 Pt at 2.76 Å, 2 Nb at 2.77 Å and 8 Pd (6 at 2.80 and 2 at 2.85 Å) [cuboctahedron]", "Pt": "8 Pd (4 at 2.74 and 4 at 2.76 Å) and 4 Nb at 2.80 Å [cuboctahedron]"}, "shortest_distances_of_other_pairs_Å": {"Nb–Nb": 3.94, "Pt–Pt": 3.94}, "lowest_mixture_of_other_formulas": [{"formula": "NbPd8", "space_group": "I4/mmm", "share_of_atoms": 0.5, "formation_energy_eV_per_atom": -0.299, "structure_is_from": "OQMD"}, {"formula": "NbPdPt2", "space_group": "Pmmn", "share_of_atoms": 0.333, "formation_energy_eV_per_atom": -0.683, "structure_is_by_analogy": true}, {"formula": "NbPd5", "space_group": "Cmmm", "share_of_atoms": 0.167, "formation_energy_eV_per_atom": -0.357, "structure_is_from": "Alexandria"}], "energy_above_that_mixture_meV_per_atom": 24}, "notes_on_the_results": {"notes": ["The relaxed crystal is itself among the listed phases, one built by analogy with a form of PaPd₄Pt.", "No lower state came from starting with parallel or opposed spins."]}, "run_times": {"relaxation_and_ground_state": ["The learned potential PET-MAD, first guess at the structure, which DFT may not use (6 atoms): 16 s on 4 vCPUs (AMD EPYC).", "r²SCAN single point, 12 runs: from 8 s (6 atoms, 120 k-points, spin-polarised) to 23 s (12 atoms, 210 k-points, spin-polarised, light settings) on 4 vCPUs (AMD EPYC), summing to 2.5 min.", "r²SCAN single point, 2 runs (12 atoms, spin-polarised, light settings): 13 s (200 k-points) and 13 s (270 k-points) on 16 vCPUs (AMD EPYC).", "r²SCAN relaxation (6 atoms, 400 k-points, 5 steps): 13 s on 4 vCPUs (AMD EPYC).", "r²SCAN single point with band energies (6 atoms, 480 k-points, bands at 358 k-points): 9 s on 16 vCPUs (AMD EPYC).", "r²SCAN single point with density of states (6 atoms, 288 k-points, 2,304-point k-mesh for the density of states): 14 s on 4 vCPUs (AMD EPYC).", "r²SCAN+SOC single point with density of states (6 atoms, 288 k-points, 2,304-point k-mesh for the density of states): 25 s on 16 vCPUs (AMD EPYC).", "Together these used 29 vCPU-minutes."]}}